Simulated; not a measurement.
{"property": "how strain changes a hop's barrier", "host": "zinc-blende GaAs", "formula": "GaAs", "defect": "an interstitial N", "symbol": "N_i", "method": "Plane-wave PAW DFT in our DFT code, in a supercell of 256 sites with one k-point away from Γ, Gaussian smearing of 0.01 eV and no symmetry, at 0 K and without vibrations, dispersion or spin–orbit coupling. The starts are the lowest form and the highest saddle of the lowest path for long-range travel that a search with elastic bands had found in r²SCAN, without strain and with an older build. r²SCAN relaxed the atoms to 0.005 eV/Å without strain, and to 0.01 at each strain of the series. The saddle, to twice those forces, came from a minimum-mode search that tested its curvature and order once but not its ends, and was mostly followed by relaxations across that mode and our own Newton steps along it. HSE06 and PBEsol each moved the atoms again, without strain. Each method has its own lattice and elastic constants, and its cutoff's middle is 570 eV in r²SCAN, 510 eV in HSE06 and 510 eV in PBEsol. Each relaxed cell was searched for lower electronic states. A strained one starts from the unstrained structure and magnetic order, so another form may come lower under strain. Dipoles come from the stress less the perfect supercell's, averaged over the defect's own symmetry. Charged formation energies have Kumagai and Oba's correction, with r²SCAN's static permittivity and its slope in the strain. Their dipoles take the band edge's own slope, in place of the program's estimated offset. A barrier is a plain difference of energies.", "known_error": "This kind missed its check against measurements. The main methods missed five measured migration volumes, all small, by 93% of their mean size on average. Only one was in a host with a gap, germanium, where r²SCAN has the right sign but over twice the size. No saddle's anisotropy was checked. A migration volume can depend on the supercell's size, mostly in oxides and Ge. In r²SCAN a larger supercell changed 13 of 77 migration volumes by over 10% and 0.5 Å³, with a median of 19% among those. Ten of them were among the 32 in oxides, and two among the five in Ge.", "definitions": "Strain and stress are positive in tension. The conventional cell's a lies along x and its b in the plane of x and y, and tensors are listed as xx, yy, zz, yz, xz and xy. The elastic dipole is minus the formation energy's slope in the strain, with the atoms' chemical potentials fixed. The relaxation volume is that energy's slope in the pressure, where 1 Å³ is 6.24 meV/GPa. It's the crystal's change of volume at a fixed number of sites. An atom's listed neighbours are only its nearest, and may leave out bonds that are over about a tenth longer. A charged defect's values depend on where its electrons go, and have the Fermi level tied to the valence band's top unless they name the conduction band. Where a strain splits either edge, dipoles and slopes take its mean. The barrier is the saddle's energy over the lowest form's, which needn't lie beside it, and leaves out the defect's formation. The migration dipole is the saddle's less the mean over the lowest form's orientations, and a positive migration volume means that pressure raises the barrier. Under biaxial strain the crystal is a film on the named plane with a free face, and under uniaxial stress a bar along the named direction with free sides, both by linear elasticity. Slopes are for the printed orientation under each equivalent plane or direction. The series takes at each sign the one that lowers the energy most, as if the defect could turn, and does so for the form and the saddle separately, so it gives the easiest copy of this hop, which needn't be enough for long-range travel. The barrier's slopes hold only while a strain splits the lowest form's orientations by less than kT.", "notes": ["This charge needn't be the stable one at a given Fermi level."], "host_crystal": {"space_group": "F-43m", "a_b_c_Å": {"r²SCAN": [5.668, 5.668, 5.668], "HSE06": [5.683, 5.683, 5.683], "PBEsol": [5.659, 5.659, 5.659]}, "volume_per_atom_Å3": {"r²SCAN": 22.76, "HSE06": 22.95, "PBEsol": 22.65}, "bulk_modulus_GPa": {"r²SCAN": 72, "HSE06": 72, "PBEsol": 69}, "elastic_constants_in_r²SCAN_GPa": {"C11": 117, "C12": 50, "C44": 60}, "band_gap_eV": {"r²SCAN": 0.96, "HSE06": 1.29, "PBEsol": 0.43}, "gap_under_pressure_meV_per_GPa": {"r²SCAN": 110.7, "HSE06": 118.0, "PBEsol": 106.9}}, "lowest_form": {"charge": -1, "net_spin_μB": 0, "structure_in_r²SCAN": {"point_group_within_0.04_Å": "m", "in_words": "One N lies between the sites, with 1 As at 1.84 Å and 2 Ga at 1.86 to 1.89 Å. One As has 1 N at 1.84 Å and 2 Ga at 2.37 Å, and lies 0.84 Å from a site of As, which in the perfect crystal has 4 neighbours at a mean 2.45 Å. The host's other largest moves are Ga by 0.39 Å.", "nearest_atoms_Å": ["As 0.88 -0.19 0.19", "N -0.88 0.19 -0.19", "Ga -1.39 1.45 -1.45", "Ga -1.50 -1.07 1.07", "Ga 1.86 -1.25 -1.69", "Ga 1.86 1.69 1.25"]}, "Bader_charges_and_volumes_in_r²SCAN": "N -1.53 e and 16.2 Å³; As -0.04 e and 23.8 Å³; the perfect host's As -0.77 e and 28.9 Å³; the perfect host's Ga +0.77 e and 16.7 Å³", "elastic_dipole_eV": {"r²SCAN": [11.1, 1.9, 1.9, 2.2, -0.9, 0.9], "HSE06": [11.1, 1.6, 1.6, 2.5, -1.1, 1.1], "PBEsol": [10.3, 1.3, 1.3, 2.4, -1.4, 1.4]}, "relaxation_volume_Å3": {"r²SCAN": 11.0, "HSE06": 10.5, "PBEsol": 9.9}, "relaxation_volume_with_the_Fermi_level_at_the_conduction_band_Å3": {"r²SCAN": -6.8, "HSE06": -8.3, "PBEsol": -7.3}}, "saddle": {"charge": -1, "net_spin_μB": 0, "structure_in_r²SCAN": {"point_group_within_0.04_Å": "mm2", "in_words": "One N lies between the sites, with 1 Ga at 1.80 Å and 2 As at 2.10 Å. The host's other largest moves are Ga by 0.42 Å.", "nearest_atoms_Å": ["N 0.00 0.00 0.00", "Ga 0.00 0.00 -1.80", "As 1.48 -1.48 0.17", "As -1.48 1.48 0.17"]}, "Bader_charges_and_volumes_in_r²SCAN": "N -1.22 e and 15.6 Å³", "elastic_dipole_eV": {"r²SCAN": [5.4, 5.4, 8.2, 0.0, 0.0, -4.3], "HSE06": [5.4, 5.4, 8.1, 0.0, 0.0, -4.1], "PBEsol": [5.5, 5.5, 8.6, 0.0, 0.0, -4.0]}, "relaxation_volume_Å3": {"r²SCAN": 14.0, "HSE06": 14.0, "PBEsol": 15.1}, "relaxation_volume_with_the_Fermi_level_at_the_conduction_band_Å3": {"r²SCAN": -3.7, "HSE06": -4.9, "PBEsol": -2.1}}, "hop": {"largest_moves_between_its_ends": "N by (-2.8, 0.6, 0.0) Å", "barrier_eV": {"r²SCAN": 1.61, "HSE06": 1.72, "PBEsol": 1.42}, "migration_dipole_eV": {"r²SCAN": [0.5, 0.5, 3.2, 0.0, 0.0, -4.3], "HSE06": [0.7, 0.7, 3.4, 0.0, 0.0, -4.1], "PBEsol": [1.2, 1.2, 4.4, 0.0, 0.0, -4.0]}, "migration_volume_Å3": {"r²SCAN": 3.1, "HSE06": 3.5, "PBEsol": 5.2}, "slopes_of_the_barrier": {"meV_per_%_of_biaxial_strain": {"(0 0 1)": {"r²SCAN": 18, "HSE06": 16, "PBEsol": 16}, "(0 1 0), (1 0 0)": {"r²SCAN": -33, "HSE06": -35, "PBEsol": -45}}, "meV_per_%_of_strain_under_uniaxial_stress": {"[1 1 0]": {"r²SCAN": 53, "HSE06": 49, "PBEsol": 48}, "[1 -1 0]": {"r²SCAN": -35, "HSE06": -34, "PBEsol": -33}, "[1 0 -1], [0 1 1], [0 1 -1], [1 0 1]": {"r²SCAN": -16, "HSE06": -17, "PBEsol": -22}}}, "classical_rates_with_an_assumed_prefactor_of_1e13_per_s": {"at_400_°C": {"log10_of_hops_per_s": {"r²SCAN": 1.0, "HSE06": 0.1, "PBEsol": 2.3}, "factor_at_1_GPa_of_pressure": {"r²SCAN": 0.72, "HSE06": 0.69, "PBEsol": 0.57}, "range_of_the_methods_in_decades": 2.2}}}, "agreement_of_the_methods": "Each of the defect's volumes and slopes has 3 methods. Of the 10 that aren't close to zero, they agree on every sign, and their range is a median 16% of the largest size. A repeat with r²SCAN in VASP gave no value of the migration volume. Its run didn't finish.", "series_in_r²SCAN": {"hydrostatic_pressure": {"volume_change_%": [-1.5, 0.0, 1.5], "pressure_GPa": [1.13, 0.0, -1.05], "lowest_form": {"mean_distance_from_N_to_its_1_nearest_As_Å": [1.838, 1.84, 1.842]}, "saddle": {"mean_distance_from_N_to_its_1_nearest_Ga_Å": [1.795, 1.797, 1.8]}, "barrier_eV": [1.626, 1.606, 1.585]}, "biaxial_strain_on_(0 0 1)_unless_another_is_named": {"strain_%": [-2.0, -1.0, 0.0, 1.0, 2.0], "stress_GPa": [-2.68, -1.29, 0.0, 1.2, 2.31], "volume_change_per_unit_strain": 1.15, "lowest_form": {"plane": ["(1 0 0)", "(1 0 0)", null, "(0 0 1)", "(0 0 1)"], "mean_distance_from_N_to_its_1_nearest_As_Å": [1.832, 1.836, 1.84, 1.841, 1.842]}, "saddle": {"plane": ["(0 0 1)", "(0 0 1)", null, "(0 1 0)", "(0 1 0)"], "mean_distance_from_N_to_its_1_nearest_Ga_Å": [1.797, 1.797, 1.797, 1.8, 1.804]}, "barrier_eV": [1.831, 1.711, 1.606, 1.627, 1.641]}, "uniaxial_stress_along_[1 1 0]_unless_another_is_named": {"strain_%": [-1.0, 0.0, 1.0], "stress_GPa": [-1.26, 0.0, 1.19], "volume_change_per_unit_strain": 0.56, "lowest_form": {"direction": ["[0 1 -1]", null, "[1 1 0]"], "mean_distance_from_N_to_its_1_nearest_As_Å": [1.837, 1.84, 1.84]}, "saddle": {"direction": ["[1 1 0]", null, "[1 -1 0]"], "mean_distance_from_N_to_its_1_nearest_Ga_Å": [1.797, 1.797, 1.798]}, "barrier_eV": [1.639, 1.606, 1.612]}}, "run_times": ["r²SCAN relaxation and search for lower states of the perfect supercell, in our DFT code (256 atoms): 332 s on 32 vCPUs (AMD EPYC).", "r²SCAN relaxation and search for lower states, in our DFT code (257 atoms): 1,760 s on 32 vCPUs (Intel Xeon).", "r²SCAN relaxations and searches for lower states under strain of the perfect supercell, in our DFT code, 7 runs (256 atoms): 586 to 1,171 s each on 32 vCPUs (AMD EPYC).", "r²SCAN relaxations and searches for lower states under strain, in our DFT code (257 atoms): 4,409 s on 32 vCPUs (AMD EPYC).", "r²SCAN saddle search and search for lower states, in our DFT code (257 atoms): 2,705 s on 32 vCPUs (AMD EPYC).", "r²SCAN saddle searches and searches for lower states under strain, in our DFT code (257 atoms): 5,525 s on 32 vCPUs (Intel Xeon).", "HSE06 relaxation and search for lower states of the perfect supercell, in our DFT code (256 atoms): 126 s on one H200.", "HSE06 relaxation and search for lower states, in our DFT code (257 atoms): 150 s on one H100.", "HSE06 saddle search and search for lower states, in our DFT code (257 atoms): 157 s on one H100.", "PBEsol relaxation and search for lower states of the perfect supercell, in our DFT code (256 atoms): 241 s on 32 vCPUs (AMD EPYC).", "PBEsol relaxation and search for lower states, in our DFT code (257 atoms): 892 s on 32 vCPUs (AMD EPYC 9755).", "PBEsol saddle search and search for lower states, in our DFT code (257 atoms): 627 s on 32 vCPUs (AMD EPYC 9755)."]}